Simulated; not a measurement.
{"material": "IrGa on Ge(111)", "family": "metallic compounds on silicon and germanium", "design": {"semiconductor": "Ge", "face": "(111)", "contact": "IrGa"}, "name": "IrGa on Ge(111)", "semiconductor": "Ge", "semiconductor_face": "(111)", "contact": "IrGa", "contact_structure": "relaxed from COD 1523837", "contact_space_group": "Pm-3m", "spin": "none, so any magnetic order is left out", "terminating_element": null, "segregated_element": null, "method": "Periodic cells of alternating semiconductor and contact, each with two interfaces and its own orientation of the contact, which takes the strain. The learned potential PET-MAD chose each cell's endings and arrangement. Our DFT code then relaxed all but the semiconductor's middle in r²SCAN (PAW, 480 eV). A barrier joins r²SCAN's Fermi level to the bulk's HSE06 band edges through the electrostatic potential in that middle, with spin–orbit coupling in the valence edge. It and the interface energy are means of the cell's two interfaces. The interface energy is against the bulk semiconductor and the strained contact, whose strain energy is the learned potential's, at the chemical potentials given, which are in the middle of any range that is left free, and against the pure element for any added atoms. That with no reservoir has each cell at the potentials that favour it least, of those that the two crystals allow. A relaxation has settled once its forces are under 0.12 eV/Å and the next step promises under 0.03 eV, or once they are under 0.35 eV/Å and two steps have gained under 0.03 eV.", "check_against_measurements": {"summary": "This method failed its comparison with measurements on such contacts. Against published barriers of 12 compound contacts on Si and Ge, half of them sputtered nitrides and most with one reading, it was 0.30 eV off (root mean square). The difference between two contacts was 0.36 eV off, which is worse than the 0.26 eV of predicting none, and had the right sign in only 7 of 18 pairs that differ by 0.2 eV or more. Three of the nitrides, including the worst miss, had an amorphous layer at the interface, which the calculation lacks, but it fails without them too. SiGe and interface energies are unchecked. So these values are this method's, and aren't known to be a real contact's.", "properties": {}}, "known_limit": "In the comparison with measurements, six of the seven contacts on Ge whose electron barriers were calculated under 0.35 eV measure 0.49 to 0.60 eV. So a low calculated electron barrier on Ge, or a high one for holes, is probably not a real contact's.", "notes": ["every interface is clean and at 0 K; the search lets the outer 3 to 4 Å of each crystal mix, which for a reactive metal can take up most or all of the contact, as that may be only 11 Å thick", "the search is short and can miss the lowest arrangement, and the barriers have no image lowering or band bending", "the k-mesh is shifted to leave out the zone's centre, so states at a band's very edge aren't sampled; a negative barrier means that the Fermi level lies in the band, and its size is rough", "VASP supplied the band edges' small steps from the k-mesh to the true extrema, and the spin–orbit shift"], "caution": "Some of these results are doubtful; see the notes after them.", "electron_barrier_eV": 0.75, "hole_barrier_eV": -0.09, "hse06_band_gap_eV": 0.65, "interface_energy_J_per_m2": 0.54, "interface_energy_with_no_reservoir_J_per_m2": 0.77, "values_are": "means over the cells", "cells_without_a_result": 0, "barrier_standard_error_eV": 0.07, "barrier_standard_error_is": "from the 0.14 eV by which such a contact's cells usually scatter", "chemical_potentials_against_the_elements_eV": {"Ge": 0.0, "Ir": -0.43, "Ga": -0.43}, "cells": [{"contact_face": "(100)", "contact_strains_percent": [-2.5, -6.2], "area_angstrom2": 83.7, "formula": "Ga50Ge94Ir42", "electron_barrier_eV": 0.72, "hole_barrier_eV": -0.07, "interface_energy_J_per_m2": 0.44, "rough_electron_barriers_at_the_semiconductors_upper_and_lower_faces_from_the_field_in_its_middle_eV": [0.78, 0.66], "k_mesh": [4, 4, 1], "largest_force_eV_per_angstrom": 0.054, "relaxation_settled": true, "thickest_mixed_layer_angstrom": 0.0, "contact_atoms": 92, "contact_atoms_over_3.6_angstrom_from_the_semiconductors": 70, "structure_from_the_learned_potential": {"lattice_angstrom": [[-8.027, 0.0, 0.0], [2.007, -10.427, 0.0], [-1.574, -3.374, 41.586]], "species": ["Ga", "Ga", "Ga", "Ga", "Ga", "Ga", "Ga", "Ga", "Ga", "Ga", "Ir", "Ir", "Ir", "Ir", "Ir", "Ir", "Ir", "Ir", "Ir", "Ir", "Ga", "Ga", "Ga", "Ga", "Ga", "Ga", "Ga", "Ga", "Ga", "Ga", "Ge", "Ge", "Ge", "Ge", "Ge", "Ge", "Ge", "Ge", "Ge", "Ge", "Ge", "Ge", "Ge", "Ge", "Ge", "Ge", "Ge", "Ge", "Ge", "Ge", "Ge", "Ge", "Ge", "Ge", "Ge", "Ge", "Ge", "Ge", "Ge", "Ge", "Ge", "Ge", "Ge", "Ge", "Ge", "Ge", "Ge", "Ge", "Ge", "Ge", "Ge", "Ge", "Ge", "Ge", "Ge", "Ge", "Ge", "Ge", "Ge", "Ge", "Ge", "Ge", "Ge", "Ge", "Ge", "Ge", "Ge", "Ge", "Ge", "Ge", "Ge", "Ge", "Ge", "Ge", "Ge", "Ge", "Ge", "Ge", "Ge", "Ge", "Ge", "Ge", "Ge", "Ge", "Ge", "Ge", "Ge", "Ge", "Ge", "Ge", "Ge", "Ge", "Ge", "Ge", "Ge", "Ge", "Ge", "Ge", "Ge", "Ge", "Ge", "Ge", "Ge", "Ge", "Ir", "Ir", "Ga", "Ga", "Ga", "Ga", "Ga", "Ga", "Ga", "Ga", "Ga", "Ga", "Ir", "Ir", "Ir", "Ir", "Ir", "Ir", "Ir", "Ir", "Ir", "Ir", "Ga", "Ga", "Ga", "Ga", "Ga", "Ga", "Ga", "Ga", "Ga", "Ga", "Ir", "Ir", "Ir", "Ir", "Ir", "Ir", "Ir", "Ir", "Ir", "Ir", "Ga", "Ga", "Ga", "Ga", "Ga", "Ga", "Ga", "Ga", "Ga", "Ga", "Ir", "Ir", "Ir", "Ir", "Ir", "Ir", "Ir", "Ir", "Ir", "Ir"], "cartesian_positions_angstrom": [[-4.467, -8.648, -17.699], [-0.454, -8.649, -17.699], [-4.468, -0.363, -17.706], [-0.455, -0.363, -17.706], [-6.445, -6.551, -17.616], [-2.432, -6.551, -17.615], [-6.445, -2.458, -17.624], [-2.432, -2.457, -17.624], [-0.418, -4.507, -17.587], [-4.432, -4.507, -17.587], [1.549, -8.68, -16.085], [-2.465, -8.68, -16.085], [-6.487, -0.328, -16.087], [-2.474, -0.328, -16.086], [-0.415, -6.589, -15.91], [-4.428, -6.589, -15.91], [-4.43, -2.439, -15.907], [-0.417, -2.439, -15.907], [-6.414, -4.506, -15.8], [-2.401, -4.506, -15.8], [-0.496, -0.301, -14.496], [-4.51, -0.301, -14.496], [-4.512, -8.706, -14.431], [-0.499, -8.706, -14.431], [-6.433, -6.708, -14.363], [-2.42, -6.708, -14.363], [-6.436, -2.311, -14.365], [-2.423, -2.311, -14.365], [-4.396, -4.526, -14.266], [-0.383, -4.526, -14.266], [-5.82, -8.002, -12.132], [-1.806, -8.002, -12.132], [-6.032, -1.283, -12.081], [-2.019, -1.283, -12.081], [-4.063, -4.619, -11.833], [-0.05, -4.62, -11.833], [-6.006, -10.41, -11.318], [-1.993, -10.41, -11.318], [-3.876, -6.944, -11.057], [0.138, -6.944, -11.057], [-6.056, -3.488, -10.968], [-2.043, -3.488, -10.968], [-8.029, 0.008, -8.744], [-4.015, 0.008, -8.744], [-3.988, -6.97, -8.598], [0.025, -6.97, -8.598], [-6.038, -3.469, -8.536], [-2.024, -3.469, -8.536], [0.001, -9.297, -7.818], [-4.013, -9.298, -7.818], [-4.028, -2.279, -7.785], [-0.015, -2.279, -7.785], [-1.99, -5.804, -7.774], [-6.003, -5.804, -7.774], [0.0, -2.317, -5.325], [0.0, -9.268, -5.325], [-4.013, -2.317, -5.325], [-4.013, -9.268, -5.325], [-6.02, -5.793, -5.325], [-2.007, -5.793, -5.325], [-6.02, -1.158, -4.506], [-6.02, -8.11, -4.506], [-2.007, -1.158, -4.506], [-2.007, -8.11, -4.506], [-4.013, -4.634, -4.506], [0.0, -4.634, -4.506], [-6.02, -1.158, -2.048], [-6.02, -8.11, -2.048], [-2.007, -1.158, -2.048], [-2.007, -8.11, -2.048], [-4.013, -4.634, -2.048], [0.0, -4.634, -2.048], [-4.013, 0.0, -1.229], [-4.013, -6.951, -1.229], [0.0, 0.0, -1.229], [0.0, -6.951, -1.229], [-2.007, -3.476, -1.229], [-6.02, -3.476, -1.229], [-4.013, 0.0, 1.229], [-4.013, -6.951, 1.229], [0.0, 0.0, 1.229], [0.0, -6.951, 1.229], [-2.007, -3.476, 1.229], [-6.02, -3.476, 1.229], [0.0, -9.268, 2.048], [-2.007, -5.793, 2.048], [-4.013, -9.268, 2.048], [-6.02, -5.793, 2.048], [0.0, -2.317, 2.048], [-4.013, -2.317, 2.048], [0.0, -9.268, 4.506], [-2.007, -5.793, 4.506], [-4.013, -9.268, 4.506], [-6.02, -5.793, 4.506], [0.0, -2.317, 4.506], [-4.013, -2.317, 4.506], [-6.02, -8.11, 5.325], [0.0, -4.634, 5.325], [-2.007, -8.11, 5.325], [-4.013, -4.634, 5.325], [-6.02, -1.158, 5.325], [-2.007, -1.158, 5.325], [-6.024, -1.214, 7.764], [-2.011, -1.214, 7.764], [-4.017, -4.656, 7.799], [-0.003, -4.656, 7.8], [-6.023, -8.034, 7.808], [-2.01, -8.034, 7.808], [-6.024, -10.406, 8.436], [-2.011, -10.406, 8.436], [-2.011, -3.532, 8.679], [-6.024, -3.532, 8.679], [-4.017, -6.916, 8.772], [-0.004, -6.917, 8.772], [-6.026, -10.418, 10.832], [-2.012, -10.418, 10.832], [-2.015, -3.673, 11.201], [-6.028, -3.672, 11.202], [-4.022, -6.814, 11.343], [-0.009, -6.814, 11.343], [-0.007, -9.312, 11.675], [-4.02, -9.312, 11.675], [-0.009, -2.261, 11.676], [-4.022, -2.261, 11.676], [-6.028, -5.792, 12.561], [-2.015, -5.792, 12.561], [-4.023, -9.9, 14.038], [-0.009, -9.9, 14.038], [-4.022, -1.7, 14.05], [-0.009, -1.7, 14.05], [-2.015, -7.797, 14.122], [-6.029, -7.797, 14.122], [-6.029, -3.807, 14.184], [-0.007, -5.766, 14.155], [-2.016, -3.807, 14.184], [-4.02, -5.766, 14.155], [-2.015, -9.949, 15.552], [-6.029, -9.949, 15.552], [-6.029, -1.625, 15.573], [-2.016, -1.625, 15.573], [-0.008, -7.884, 15.785], [-4.021, -7.884, 15.785], [-0.01, -3.689, 15.817], [-4.023, -3.689, 15.816], [-6.028, -5.802, 15.839], [-2.015, -5.802, 15.839], [-0.007, -9.994, 17.326], [-4.02, -9.994, 17.326], [-0.008, -1.58, 17.339], [-4.021, -1.58, 17.338], [-6.026, -7.921, 17.4], [-2.013, -7.921, 17.4], [-2.015, -3.674, 17.421], [-6.029, -3.674, 17.421], [-4.02, -5.801, 17.433], [-0.007, -5.801, 17.433], [-4.022, -3.704, 19.047], [-2.014, -9.968, 18.978], [-6.028, -1.608, 18.986], [-0.009, -3.705, 19.047], [-2.013, -5.805, 19.058], [-4.019, -7.894, 19.04], [-6.027, -9.968, 18.978], [-2.015, -1.608, 18.986], [-6.027, -5.805, 19.058], [-0.006, -7.894, 19.04], [-2.016, -3.705, 20.655], [-0.004, -9.957, 20.66], [-4.023, -1.598, 20.642], [-6.03, -3.705, 20.655], [-0.004, -5.814, 20.677], [-2.009, -7.898, 20.676], [-4.017, -9.957, 20.66], [-0.01, -1.598, 20.642], [-4.017, -5.814, 20.677], [-6.022, -7.898, 20.676], [-4.025, -3.709, 22.262], [-2.008, -9.949, 22.331], [-6.032, -1.607, 22.266], [-0.012, -3.709, 22.262], [-2.009, -5.812, 22.326], [-4.013, -7.883, 22.342], [-6.022, -9.949, 22.331], [-2.019, -1.607, 22.266], [-6.022, -5.812, 22.326], [0.0, -7.883, 22.342]]}, "structure_relaxed_in_r2scan": {"lattice_angstrom": [[-8.027, 0.0, 0.0], [2.007, -10.427, 0.0], [-1.659, -3.379, 41.514]], "species": ["Ga", "Ga", "Ga", "Ga", "Ga", "Ga", "Ga", "Ga", "Ga", "Ga", "Ir", "Ir", "Ir", "Ir", "Ir", "Ir", "Ir", "Ir", "Ir", "Ir", "Ga", "Ga", "Ga", "Ga", "Ga", "Ga", "Ga", "Ga", "Ga", "Ga", "Ge", "Ge", "Ge", "Ge", "Ge", "Ge", "Ge", "Ge", "Ge", "Ge", "Ge", "Ge", "Ge", "Ge", "Ge", "Ge", "Ge", "Ge", "Ge", "Ge", "Ge", "Ge", "Ge", "Ge", "Ge", "Ge", "Ge", "Ge", "Ge", "Ge", "Ge", "Ge", "Ge", "Ge", "Ge", "Ge", "Ge", "Ge", "Ge", "Ge", "Ge", "Ge", "Ge", "Ge", "Ge", "Ge", "Ge", "Ge", "Ge", "Ge", "Ge", "Ge", "Ge", "Ge", "Ge", "Ge", "Ge", "Ge", "Ge", "Ge", "Ge", "Ge", "Ge", "Ge", "Ge", "Ge", "Ge", "Ge", "Ge", "Ge", "Ge", "Ge", "Ge", "Ge", "Ge", "Ge", "Ge", "Ge", "Ge", "Ge", "Ge", "Ge", "Ge", "Ge", "Ge", "Ge", "Ge", "Ge", "Ge", "Ge", "Ge", "Ge", "Ge", "Ge", "Ir", "Ir", "Ga", "Ga", "Ga", "Ga", "Ga", "Ga", "Ga", "Ga", "Ga", "Ga", "Ir", "Ir", "Ir", "Ir", "Ir", "Ir", "Ir", "Ir", "Ir", "Ir", "Ga", "Ga", "Ga", "Ga", "Ga", "Ga", "Ga", "Ga", "Ga", "Ga", "Ir", "Ir", "Ir", "Ir", "Ir", "Ir", "Ir", "Ir", "Ir", "Ir", "Ga", "Ga", "Ga", "Ga", "Ga", "Ga", "Ga", "Ga", "Ga", "Ga", "Ir", "Ir", "Ir", "Ir", "Ir", "Ir", "Ir", "Ir", "Ir", "Ir"], "cartesian_positions_angstrom": [[-4.363, -8.654, -17.754], [-0.35, -8.654, -17.754], [-4.371, -0.371, -17.744], [-0.358, -0.371, -17.744], [-6.363, -6.54, -17.621], [-2.35, -6.54, -17.621], [-6.362, -2.475, -17.586], [-2.349, -2.475, -17.586], [-0.339, -4.51, -17.537], [-4.352, -4.51, -17.537], [1.658, -8.684, -16.227], [-2.355, -8.684, -16.228], [-6.379, -0.345, -16.185], [-2.366, -0.345, -16.184], [-0.329, -6.601, -15.938], [-4.342, -6.601, -15.938], [-4.339, -2.439, -15.869], [-0.325, -2.439, -15.869], [-6.334, -4.508, -15.771], [-2.32, -4.508, -15.772], [-0.379, -0.233, -14.542], [-4.392, -0.233, -14.542], [-4.371, -8.746, -14.436], [-0.358, -8.746, -14.436], [-6.354, -6.774, -14.375], [-2.341, -6.774, -14.375], [-6.348, -2.269, -14.335], [-2.335, -2.269, -14.335], [-4.325, -4.542, -14.246], [-0.312, -4.542, -14.246], [-5.997, -7.98, -12.092], [-1.984, -7.98, -12.092], [-6.109, -1.294, -12.036], [-2.096, -1.294, -12.036], [-4.115, -4.632, -11.806], [-0.102, -4.632, -11.806], [-6.095, -10.416, -11.311], [-2.082, -10.416, -11.311], [-4.011, -6.953, -11.014], [0.002, -6.953, -11.014], [-6.113, -3.502, -10.947], [-2.1, -3.502, -10.947], [-8.058, 0.014, -8.73], [-4.044, 0.015, -8.729], [-4.039, -6.96, -8.571], [-0.026, -6.96, -8.571], [-6.066, -3.48, -8.525], [-2.052, -3.48, -8.525], [-0.025, -9.29, -7.814], [-4.038, -9.29, -7.814], [-4.053, -2.283, -7.786], [-0.04, -2.283, -7.786], [-2.033, -5.804, -7.761], [-6.046, -5.804, -7.761], [0.0, -2.317, -5.325], [0.0, -9.268, -5.325], [-4.013, -2.317, -5.325], [-4.013, -9.268, -5.325], [-6.02, -5.793, -5.325], [-2.007, -5.793, -5.325], [-6.02, -1.158, -4.506], [-6.02, -8.11, -4.506], [-2.007, -1.158, -4.506], [-2.007, -8.11, -4.506], [-4.013, -4.634, -4.506], [0.0, -4.634, -4.506], [-6.02, -1.158, -2.048], [-6.02, -8.11, -2.048], [-2.007, -1.158, -2.048], [-2.007, -8.11, -2.048], [-4.013, -4.634, -2.048], [0.0, -4.634, -2.048], [-4.013, 0.0, -1.229], [-4.013, -6.951, -1.229], [0.0, 0.0, -1.229], [0.0, -6.951, -1.229], [-2.007, -3.476, -1.229], [-6.02, -3.476, -1.229], [-4.013, 0.0, 1.229], [-4.013, -6.951, 1.229], [0.0, 0.0, 1.229], [0.0, -6.951, 1.229], [-2.007, -3.476, 1.229], [-6.02, -3.476, 1.229], [0.0, -9.268, 2.048], [-2.007, -5.793, 2.048], [-4.013, -9.268, 2.048], [-6.02, -5.793, 2.048], [0.0, -2.317, 2.048], [-4.013, -2.317, 2.048], [0.0, -9.268, 4.506], [-2.007, -5.793, 4.506], [-4.013, -9.268, 4.506], [-6.02, -5.793, 4.506], [0.0, -2.317, 4.506], [-4.013, -2.317, 4.506], [-6.02, -8.11, 5.325], [0.0, -4.634, 5.325], [-2.007, -8.11, 5.325], [-4.013, -4.634, 5.325], [-6.02, -1.158, 5.325], [-2.007, -1.158, 5.325], [-6.024, -1.213, 7.771], [-2.01, -1.213, 7.771], [-4.015, -4.658, 7.81], [-0.002, -4.658, 7.81], [-6.024, -8.04, 7.821], [-2.011, -8.04, 7.821], [-6.024, -10.406, 8.42], [-2.01, -10.406, 8.42], [-2.008, -3.538, 8.685], [-6.021, -3.538, 8.685], [-4.018, -6.923, 8.776], [-0.005, -6.923, 8.776], [-6.027, -10.4, 10.807], [-2.014, -10.4, 10.807], [-2.007, -3.65, 11.214], [-6.02, -3.65, 11.214], [-4.018, -6.816, 11.361], [-0.005, -6.816, 11.361], [-0.007, -9.302, 11.659], [-4.02, -9.302, 11.659], [0.001, -2.243, 11.673], [-4.012, -2.243, 11.673], [-6.024, -5.784, 12.624], [-2.011, -5.784, 12.624], [-4.019, -9.91, 14.028], [-0.005, -9.91, 14.028], [-4.015, -1.676, 14.036], [-0.002, -1.676, 14.036], [-2.008, -7.826, 14.104], [-6.021, -7.826, 14.104], [-6.022, -3.764, 14.159], [-0.005, -5.765, 14.142], [-2.008, -3.764, 14.159], [-4.018, -5.765, 14.142], [-2.01, -9.946, 15.558], [-6.024, -9.946, 15.558], [-6.022, -1.616, 15.561], [-2.009, -1.616, 15.561], [-0.001, -7.87, 15.768], [-4.015, -7.87, 15.768], [-0.003, -3.69, 15.791], [-4.016, -3.69, 15.791], [-6.023, -5.794, 15.812], [-2.01, -5.794, 15.812], [-0.005, -9.98, 17.29], [-4.018, -9.98, 17.29], [-0.0, -1.587, 17.288], [-4.014, -1.587, 17.288], [-6.02, -7.92, 17.364], [-2.006, -7.92, 17.364], [-2.008, -3.674, 17.375], [-6.022, -3.674, 17.375], [-4.016, -5.795, 17.389], [-0.003, -5.795, 17.389], [-4.015, -3.708, 18.989], [-2.009, -9.962, 18.928], [-6.02, -1.605, 18.91], [-0.002, -3.708, 18.99], [-2.009, -5.817, 18.969], [-4.013, -7.891, 19.02], [-6.023, -9.962, 18.928], [-2.007, -1.605, 18.91], [-6.022, -5.817, 18.969], [-0.0, -7.891, 19.02], [-2.01, -3.736, 20.58], [-0.004, -9.946, 20.599], [-4.014, -1.611, 20.552], [-6.024, -3.736, 20.58], [-0.001, -5.821, 20.626], [-2.006, -7.883, 20.64], [-4.017, -9.946, 20.599], [-0.001, -1.611, 20.552], [-4.015, -5.821, 20.626], [-6.02, -7.883, 20.64], [-4.019, -3.732, 22.165], [-2.009, -9.947, 22.251], [-6.022, -1.615, 22.128], [-0.005, -3.732, 22.165], [-2.008, -5.835, 22.3], [-4.014, -7.881, 22.325], [-6.022, -9.947, 22.251], [-2.009, -1.615, 22.128], [-6.022, -5.835, 22.3], [-0.0, -7.881, 22.325]]}}, {"contact_face": "(210)", "contact_strains_percent": [2.7, -0.5], "area_angstrom2": 83.7, "formula": "Ga39Ge96Ir35", "electron_barrier_eV": 0.77, "hole_barrier_eV": -0.11, "interface_energy_J_per_m2": 0.45, "rough_electron_barriers_at_the_semiconductors_upper_and_lower_faces_from_the_field_in_its_middle_eV": [0.71, 0.83], "k_mesh": [4, 2, 1], "largest_force_eV_per_angstrom": 0.116, "relaxation_settled": true, "thickest_mixed_layer_angstrom": 0.0, "contact_atoms": 74, "contact_atoms_over_3.6_angstrom_from_the_semiconductors": 52, "structure_from_the_learned_potential": {"lattice_angstrom": [[0.0, 6.951, 0.0], [-12.04, 0.0, 0.0], [2.008, -3.379, 39.614]], "species": ["Ga", "Ga", "Ga", "Ga", "Ir", "Ir", "Ir", "Ir", "Ga", "Ga", "Ga", "Ga", "Ir", "Ir", "Ir", "Ga", "Ga", "Ga", "Ga", "Ir", "Ge", "Ge", "Ge", "Ge", "Ge", "Ge", "Ge", "Ge", "Ge", "Ge", "Ge", "Ge", "Ge", "Ge", "Ge", "Ge", "Ge", "Ge", "Ge", "Ge", "Ge", "Ge", "Ge", "Ge", "Ge", "Ge", "Ge", "Ge", "Ge", "Ge", "Ge", "Ge", "Ge", "Ge", "Ge", "Ge", "Ge", "Ge", "Ge", "Ge", "Ge", "Ge", "Ge", "Ge", "Ge", "Ge", "Ge", "Ge", "Ge", "Ge", "Ge", "Ge", "Ge", "Ge", "Ge", "Ge", "Ge", "Ge", "Ge", "Ge", "Ge", "Ge", "Ge", "Ge", "Ge", "Ge", "Ge", "Ge", "Ge", "Ge", "Ge", "Ge", "Ge", "Ge", "Ge", "Ge", "Ge", "Ge", "Ge", "Ge", "Ge", "Ge", "Ge", "Ge", "Ge", "Ge", "Ge", "Ge", "Ge", "Ge", "Ge", "Ge", "Ge", "Ge", "Ge", "Ga", "Ge", "Ga", "Ga", "Ir", "Ir", "Ir", "Ga", "Ga", "Ga", "Ga", "Ir", "Ir", "Ir", "Ir", "Ga", "Ga", "Ga", "Ga", "Ir", "Ir", "Ir", "Ir", "Ga", "Ga", "Ga", "Ga", "Ir", "Ir", "Ir", "Ir", "Ga", "Ga", "Ga", "Ga", "Ir", "Ir", "Ir", "Ir", "Ga", "Ga", "Ga", "Ga", "Ir", "Ir", "Ir", "Ir", "Ga", "Ga", "Ga", "Ga", "Ir", "Ir", "Ir", "Ir"], "cartesian_positions_angstrom": [[-9.534, 3.275, -16.344], [-6.504, 3.276, -16.345], [-0.574, 3.217, -16.258], [-3.428, 3.216, -16.257], [-5.044, 5.457, -15.729], [-10.998, 5.454, -15.729], [-2.001, 5.483, -15.677], [-8.019, 5.514, -15.665], [-6.503, 0.497, -14.854], [-9.537, 0.498, -14.856], [-0.556, 0.466, -14.621], [-3.446, 0.457, -14.588], [-11.108, 2.504, -14.429], [-4.933, 2.5, -14.428], [-8.019, 2.551, -14.386], [-3.614, 4.5, -13.815], [-0.392, 4.501, -13.819], [-6.517, 4.559, -13.76], [-9.522, 4.561, -13.759], [-2.004, 5.917, -12.679], [-11.892, 2.328, -12.029], [-4.152, 2.326, -12.025], [-8.022, 2.34, -11.901], [-6.044, 5.752, -11.66], [-9.998, 5.754, -11.659], [-2.003, 3.672, -11.381], [-0.173, 6.885, -11.304], [-3.83, 6.886, -11.298], [-8.02, 0.038, -10.972], [-10.007, 3.433, -10.861], [-6.037, 3.432, -10.86], [-2.002, 3.511, -8.796], [-0.044, 6.949, -8.756], [-3.96, 6.95, -8.752], [-8.022, 0.023, -8.54], [-10.048, 3.459, -8.467], [-5.997, 3.459, -8.467], [-2.002, 1.197, -7.845], [-0.045, 4.661, -7.805], [-3.96, 4.661, -7.804], [-10.084, 1.118, -7.773], [-5.961, 1.119, -7.772], [-8.023, 4.638, -7.744], [-6.02, 1.158, -5.325], [-8.027, 4.634, -5.325], [-2.007, 1.158, -5.325], [-4.013, 4.634, -5.325], [-10.033, 1.158, -5.325], [0.0, 4.634, -5.325], [-4.013, 2.317, -4.506], [-6.02, 5.793, -4.506], [0.0, 2.317, -4.506], [-2.007, 5.793, -4.506], [-8.027, 2.317, -4.506], [-10.033, 5.793, -4.506], [-4.013, 2.317, -2.048], [-6.02, 5.793, -2.048], [0.0, 2.317, -2.048], [-2.007, 5.793, -2.048], [-8.027, 2.317, -2.048], [-10.033, 5.793, -2.048], [-2.007, 3.476, -1.229], [-4.013, 6.951, -1.229], [-10.033, 3.476, -1.229], [0.0, 6.951, -1.229], [-6.02, 3.476, -1.229], [-8.027, 6.951, -1.229], [-2.007, 3.476, 1.229], [-4.013, 6.951, 1.229], [-10.033, 3.476, 1.229], [0.0, 6.951, 1.229], [-6.02, 3.476, 1.229], [-8.027, 6.951, 1.229], [0.0, 4.634, 2.048], [-2.007, 1.158, 2.048], [-8.027, 4.634, 2.048], [-10.033, 1.158, 2.048], [-4.013, 4.634, 2.048], [-6.02, 1.158, 2.048], [0.0, 4.634, 4.506], [-2.007, 1.158, 4.506], [-8.027, 4.634, 4.506], [-10.033, 1.158, 4.506], [-4.013, 4.634, 4.506], [-6.02, 1.158, 4.506], [-10.033, 5.793, 5.325], [0.0, 2.317, 5.325], [-6.02, 5.793, 5.325], [-8.027, 2.317, 5.325], [-2.007, 5.793, 5.325], [-4.013, 2.317, 5.325], [-3.986, 2.334, 7.766], [-8.059, 2.335, 7.766], [-6.026, 5.766, 7.773], [-12.05, 2.334, 7.8], [-10.062, 5.779, 7.813], [-1.984, 5.777, 7.814], [-4.013, 0.014, 8.518], [-8.036, 0.018, 8.523], [-6.021, 3.422, 8.589], [-12.044, 0.046, 8.674], [-10.057, 3.457, 8.715], [-1.999, 3.46, 8.735], [-4.047, 0.042, 10.924], [-8.006, 0.017, 10.931], [-6.04, 3.313, 11.039], [-12.038, 0.151, 11.162], [-10.016, 3.395, 11.243], [-2.028, 3.404, 11.277], [-4.112, 4.666, 11.675], [-7.96, 4.648, 11.686], [-12.036, 4.79, 11.919], [-6.031, 1.004, 12.062], [-2.157, 1.021, 12.208], [-9.887, 1.029, 12.209], [-7.59, 5.428, 13.923], [-4.478, 5.46, 13.943], [-1.359, 5.45, 14.051], [-10.612, 5.439, 14.051], [-5.99, 0.487, 14.525], [-2.865, 0.437, 14.583], [-9.178, 0.486, 14.584], [-7.533, 2.495, 15.079], [-4.494, 2.474, 15.091], [-10.515, 2.449, 15.188], [-1.524, 2.431, 15.183], [-6.001, 4.51, 15.762], [-3.021, 4.514, 15.81], [-12.041, 4.332, 15.891], [-9.035, 4.522, 15.88], [-7.533, 6.71, 16.518], [-10.592, 6.704, 16.53], [-1.425, 6.695, 16.532], [-4.498, 6.726, 16.562], [-9.013, 1.836, 17.279], [-12.034, 1.761, 17.285], [-3.008, 1.838, 17.274], [-6.017, 1.845, 17.245], [-7.51, 3.957, 17.865], [-10.524, 3.941, 17.925], [-1.514, 3.948, 17.909], [-4.509, 3.958, 17.859], [-9.027, 6.052, 18.584], [-12.034, 6.029, 18.596], [-2.998, 6.048, 18.578], [-6.018, 6.04, 18.56], [-7.518, 1.19, 19.246], [-10.533, 1.194, 19.271], [-1.49, 1.195, 19.273], [-4.51, 1.197, 19.249], [-9.024, 3.295, 19.903], [-12.037, 3.307, 19.925], [-3.001, 3.296, 19.896], [-6.013, 3.311, 19.883], [-7.535, 5.4, 20.598], [-10.543, 5.404, 20.626], [-1.481, 5.405, 20.627], [-4.492, 5.401, 20.595], [-9.034, 0.546, 21.253], [-12.034, 0.601, 21.324], [-2.992, 0.548, 21.252], [-6.013, 0.553, 21.245], [-7.5, 2.672, 21.907], [-10.528, 2.694, 21.952], [-1.497, 2.696, 21.955], [-4.522, 2.674, 21.906], [-9.019, 4.743, 22.564], [-12.031, 4.793, 22.634], [-3.006, 4.746, 22.56], [-6.012, 4.782, 22.56]]}, "structure_relaxed_in_r2scan": {"lattice_angstrom": [[0.0, 6.951, 0.0], [-12.04, 0.0, 0.0], [2.009, -3.387, 39.562]], "species": ["Ga", "Ga", "Ga", "Ga", "Ir", "Ir", "Ir", "Ir", "Ga", "Ga", "Ga", "Ga", "Ir", "Ir", "Ir", "Ga", "Ga", "Ga", "Ga", "Ir", "Ge", "Ge", "Ge", "Ge", "Ge", "Ge", "Ge", "Ge", "Ge", "Ge", "Ge", "Ge", "Ge", "Ge", "Ge", "Ge", "Ge", "Ge", "Ge", "Ge", "Ge", "Ge", "Ge", "Ge", "Ge", "Ge", "Ge", "Ge", "Ge", "Ge", "Ge", "Ge", "Ge", "Ge", "Ge", "Ge", "Ge", "Ge", "Ge", "Ge", "Ge", "Ge", "Ge", "Ge", "Ge", "Ge", "Ge", "Ge", "Ge", "Ge", "Ge", "Ge", "Ge", "Ge", "Ge", "Ge", "Ge", "Ge", "Ge", "Ge", "Ge", "Ge", "Ge", "Ge", "Ge", "Ge", "Ge", "Ge", "Ge", "Ge", "Ge", "Ge", "Ge", "Ge", "Ge", "Ge", "Ge", "Ge", "Ge", "Ge", "Ge", "Ge", "Ge", "Ge", "Ge", "Ge", "Ge", "Ge", "Ge", "Ge", "Ge", "Ge", "Ge", "Ge", "Ge", "Ga", "Ge", "Ga", "Ga", "Ir", "Ir", "Ir", "Ga", "Ga", "Ga", "Ga", "Ir", "Ir", "Ir", "Ir", "Ga", "Ga", "Ga", "Ga", "Ir", "Ir", "Ir", "Ir", "Ga", "Ga", "Ga", "Ga", "Ir", "Ir", "Ir", "Ir", "Ga", "Ga", "Ga", "Ga", "Ir", "Ir", "Ir", "Ir", "Ga", "Ga", "Ga", "Ga", "Ir", "Ir", "Ir", "Ir", "Ga", "Ga", "Ga", "Ga", "Ir", "Ir", "Ir", "Ir"], "cartesian_positions_angstrom": [[-9.538, 3.282, -16.307], [-6.503, 3.283, -16.308], [-0.593, 3.195, -16.233], [-3.407, 3.191, -16.233], [-5.02, 5.469, -15.709], [-11.02, 5.465, -15.71], [-2.002, 5.417, -15.688], [-8.021, 5.516, -15.647], [-6.504, 0.499, -14.815], [-9.539, 0.5, -14.817], [-0.577, 0.453, -14.579], [-3.434, 0.445, -14.571], [-11.117, 2.497, -14.429], [-4.927, 2.496, -14.43], [-8.021, 2.568, -14.372], [-3.603, 4.474, -13.796], [-0.396, 4.479, -13.794], [-6.507, 4.572, -13.741], [-9.533, 4.572, -13.74], [-2.002, 5.942, -12.734], [-11.88, 2.329, -12.018], [-4.166, 2.33, -12.017], [-8.022, 2.348, -11.879], [-6.05, 5.754, -11.644], [-9.994, 5.753, -11.644], [-2.003, 3.681, -11.371], [-0.168, 6.88, -11.305], [-3.836, 6.881, -11.306], [-8.022, 0.046, -10.955], [-9.998, 3.437, -10.83], [-6.047, 3.439, -10.829], [-2.004, 3.524, -8.791], [-0.042, 6.957, -8.756], [-3.965, 6.956, -8.756], [-8.024, 0.038, -8.523], [-10.044, 3.467, -8.437], [-6.004, 3.466, -8.437], [-2.004, 1.2, -7.858], [-0.044, 4.666, -7.809], [-3.964, 4.666, -7.809], [-10.085, 1.121, -7.775], [-5.963, 1.121, -7.775], [-8.024, 4.654, -7.744], [-6.02, 1.158, -5.325], [-8.027, 4.634, -5.325], [-2.007, 1.158, -5.325], [-4.013, 4.634, -5.325], [-10.033, 1.158, -5.325], [0.0, 4.634, -5.325], [-4.013, 2.317, -4.506], [-6.02, 5.793, -4.506], [0.0, 2.317, -4.506], [-2.007, 5.793, -4.506], [-8.027, 2.317, -4.506], [-10.033, 5.793, -4.506], [-4.013, 2.317, -2.048], [-6.02, 5.793, -2.048], [0.0, 2.317, -2.048], [-2.007, 5.793, -2.048], [-8.027, 2.317, -2.048], [-10.033, 5.793, -2.048], [-2.007, 3.476, -1.229], [-4.013, 6.951, -1.229], [-10.033, 3.476, -1.229], [0.0, 6.951, -1.229], [-6.02, 3.476, -1.229], [-8.027, 6.951, -1.229], [-2.007, 3.476, 1.229], [-4.013, 6.951, 1.229], [-10.033, 3.476, 1.229], [0.0, 6.951, 1.229], [-6.02, 3.476, 1.229], [-8.027, 6.951, 1.229], [0.0, 4.634, 2.048], [-2.007, 1.158, 2.048], [-8.027, 4.634, 2.048], [-10.033, 1.158, 2.048], [-4.013, 4.634, 2.048], [-6.02, 1.158, 2.048], [0.0, 4.634, 4.506], [-2.007, 1.158, 4.506], [-8.027, 4.634, 4.506], [-10.033, 1.158, 4.506], [-4.013, 4.634, 4.506], [-6.02, 1.158, 4.506], [-10.033, 5.793, 5.325], [0.0, 2.317, 5.325], [-6.02, 5.793, 5.325], [-8.027, 2.317, 5.325], [-2.007, 5.793, 5.325], [-4.013, 2.317, 5.325], [-3.991, 2.342, 7.77], [-8.054, 2.343, 7.77], [-6.024, 5.774, 7.778], [-12.047, 2.347, 7.801], [-10.059, 5.795, 7.82], [-1.985, 5.794, 7.823], [-4.015, 0.022, 8.517], [-8.03, 0.023, 8.515], [-6.019, 3.428, 8.583], [-12.042, 0.059, 8.663], [-10.055, 3.468, 8.703], [-1.999, 3.47, 8.717], [-4.04, 0.07, 10.933], [-8.015, 0.044, 10.928], [-6.037, 3.324, 11.036], [-12.037, 0.157, 11.146], [-9.998, 3.385, 11.239], [-2.042, 3.396, 11.27], [-4.105, 4.679, 11.665], [-7.96, 4.661, 11.677], [-12.033, 4.785, 11.892], [-6.034, 1.01, 12.047], [-2.13, 1.023, 12.196], [-9.904, 1.025, 12.196], [-7.587, 5.418, 13.909], [-4.473, 5.445, 13.938], [-1.328, 5.405, 14.054], [-10.641, 5.407, 14.065], [-5.995, 0.47, 14.518], [-2.815, 0.396, 14.591], [-9.215, 0.447, 14.597], [-7.548, 2.484, 15.035], [-4.478, 2.46, 15.044], [-10.52, 2.452, 15.186], [-1.506, 2.431, 15.177], [-6.001, 4.512, 15.768], [-3.031, 4.488, 15.814], [-12.04, 4.332, 15.93], [-9.014, 4.502, 15.882], [-7.541, 6.711, 16.472], [-10.628, 6.7, 16.518], [-1.384, 6.694, 16.516], [-4.486, 6.73, 16.511], [-9.009, 1.825, 17.282], [-12.031, 1.738, 17.332], [-3.009, 1.83, 17.274], [-6.016, 1.828, 17.239], [-7.503, 3.928, 17.846], [-10.516, 3.909, 17.908], [-1.515, 3.912, 17.899], [-4.516, 3.93, 17.834], [-9.016, 6.039, 18.542], [-12.033, 5.995, 18.607], [-3.006, 6.031, 18.531], [-6.016, 6.044, 18.513], [-7.515, 1.184, 19.232], [-10.518, 1.171, 19.262], [-1.504, 1.172, 19.261], [-4.51, 1.187, 19.23], [-9.014, 3.292, 19.888], [-12.032, 3.291, 19.908], [-3.011, 3.291, 19.881], [-6.01, 3.313, 19.866], [-7.526, 5.406, 20.554], [-10.525, 5.398, 20.589], [-1.497, 5.397, 20.588], [-4.498, 5.408, 20.55], [-9.024, 0.542, 21.231], [-12.033, 0.59, 21.268], [-3.0, 0.543, 21.227], [-6.01, 0.567, 21.221], [-7.502, 2.679, 21.901], [-10.53, 2.69, 21.93], [-1.494, 2.692, 21.929], [-4.521, 2.679, 21.902], [-9.009, 4.744, 22.512], [-12.03, 4.78, 22.554], [-3.014, 4.746, 22.508], [-6.01, 4.795, 22.506]]}}, {"contact_face": "(210)", "contact_strains_percent": [2.7, -0.5], "area_angstrom2": 83.7, "formula": "Ga38Ge98Ir35", "electron_barrier_eV": 0.76, "hole_barrier_eV": -0.1, "interface_energy_J_per_m2": 0.49, "k_mesh": [4, 2, 1], "largest_force_eV_per_angstrom": 0.069, "relaxation_settled": true, "thickest_mixed_layer_angstrom": 0.1, "contact_atoms": 73, "contact_atoms_over_3.6_angstrom_from_the_semiconductors": 49, "structure_from_the_learned_potential": {"lattice_angstrom": [[0.0, 6.951, 0.0], [-12.04, 0.0, 0.0], [-0.826, 1.305, 39.944]], "species": ["Ga", "Ga", "Ga", "Ga", "Ir", "Ir", "Ir", "Ir", "Ga", "Ga", "Ga", "Ga", "Ir", "Ir", "Ir", "Ga", "Ga", "Ge", "Ga", "Ge", "Ge", "Ge", "Ge", "Ge", "Ge", "Ge", "Ge", "Ge", "Ge", "Ge", "Ge", "Ge", "Ge", "Ge", "Ge", "Ge", "Ge", "Ge", "Ge", "Ge", "Ge", "Ge", "Ge", "Ge", "Ge", "Ge", "Ge", "Ge", "Ge", "Ge", "Ge", "Ge", "Ge", "Ge", "Ge", "Ge", "Ge", "Ge", "Ge", "Ge", "Ge", "Ge", "Ge", "Ge", "Ge", "Ge", "Ge", "Ge", "Ge", "Ge", "Ge", "Ge", "Ge", "Ge", "Ge", "Ge", "Ge", "Ge", "Ge", "Ge", "Ge", "Ge", "Ge", "Ge", "Ge", "Ge", "Ge", "Ge", "Ge", "Ge", "Ge", "Ge", "Ge", "Ge", "Ge", "Ge", "Ge", "Ge", "Ge", "Ge", "Ge", "Ge", "Ge", "Ge", "Ge", "Ge", "Ge", "Ge", "Ge", "Ge", "Ge", "Ge", "Ge", "Ge", "Ge", "Ga", "Ga", "Ga", "Ge", "Ir", "Ir", "Ir", "Ir", "Ga", "Ga", "Ga", "Ga", "Ir", "Ir", "Ir", "Ir", "Ga", "Ga", "Ga", "Ga", "Ir", "Ir", "Ir", "Ir", "Ga", "Ga", "Ga", "Ga", "Ir", "Ir", "Ir", "Ir", "Ga", "Ga", "Ga", "Ga", "Ir", "Ir", "Ir", "Ir", "Ga", "Ga", "Ga", "Ga", "Ir", "Ir", "Ir", "Ir", "Ga", "Ga", "Ga", "Ga", "Ir", "Ir", "Ir", "Ir"], "cartesian_positions_angstrom": [[-8.627, 0.965, -16.563], [-5.549, 0.982, -16.576], [-11.522, 0.971, -16.568], [-2.522, 0.96, -16.538], [-1.027, 5.71, -15.884], [-10.065, 5.53, -15.906], [-7.04, 5.714, -15.815], [-4.057, 5.7, -15.736], [-8.532, 3.643, -15.202], [-11.588, 3.653, -15.204], [-5.559, 3.677, -15.105], [-2.527, 3.702, -15.086], [-0.891, 1.684, -14.622], [-7.188, 1.642, -14.618], [-4.056, 1.678, -14.55], [-11.461, 6.682, -14.086], [-8.718, 6.682, -14.079], [-5.597, 6.676, -13.941], [-2.456, 6.642, -13.914], [-0.168, 2.246, -12.254], [-7.872, 2.257, -12.254], [-4.0, 2.224, -12.096], [-10.027, 5.869, -11.94], [-2.058, 5.798, -11.689], [-5.938, 5.827, -11.674], [-10.038, 3.393, -11.442], [-5.969, 3.426, -11.166], [-2.046, 3.425, -11.141], [-0.021, 0.065, -11.009], [-8.001, 0.079, -11.007], [-3.986, 0.074, -10.829], [-10.031, 3.455, -8.829], [-6.018, 3.47, -8.682], [-2.001, 3.457, -8.666], [-12.014, 6.955, -8.566], [-8.036, 6.956, -8.564], [-4.01, 0.02, -8.444], [-8.047, 4.606, -7.829], [-12.014, 4.605, -7.827], [-10.027, 1.197, -7.79], [-4.009, 4.608, -7.784], [-6.038, 1.183, -7.758], [-1.977, 1.172, -7.754], [-6.02, 1.158, -5.325], [-8.027, 4.634, -5.325], [-2.007, 1.158, -5.325], [-4.013, 4.634, -5.325], [-10.033, 1.158, -5.325], [0.0, 4.634, -5.325], [-4.013, 2.317, -4.506], [-6.02, 5.793, -4.506], [0.0, 2.317, -4.506], [-2.007, 5.793, -4.506], [-8.027, 2.317, -4.506], [-10.033, 5.793, -4.506], [-4.013, 2.317, -2.048], [-6.02, 5.793, -2.048], [0.0, 2.317, -2.048], [-2.007, 5.793, -2.048], [-8.027, 2.317, -2.048], [-10.033, 5.793, -2.048], [-2.007, 3.476, -1.229], [-4.013, 6.951, -1.229], [-10.033, 3.476, -1.229], [0.0, 6.951, -1.229], [-6.02, 3.476, -1.229], [-8.027, 6.951, -1.229], [-2.007, 3.476, 1.229], [-4.013, 6.951, 1.229], [-10.033, 3.476, 1.229], [0.0, 6.951, 1.229], [-6.02, 3.476, 1.229], [-8.027, 6.951, 1.229], [0.0, 4.634, 2.048], [-2.007, 1.158, 2.048], [-8.027, 4.634, 2.048], [-10.033, 1.158, 2.048], [-4.013, 4.634, 2.048], [-6.02, 1.158, 2.048], [0.0, 4.634, 4.506], [-2.007, 1.158, 4.506], [-8.027, 4.634, 4.506], [-10.033, 1.158, 4.506], [-4.013, 4.634, 4.506], [-6.02, 1.158, 4.506], [-10.033, 5.793, 5.325], [0.0, 2.317, 5.325], [-6.02, 5.793, 5.325], [-8.027, 2.317, 5.325], [-2.007, 5.793, 5.325], [-4.013, 2.317, 5.325], [-12.032, 2.296, 7.748], [-4.053, 2.302, 7.768], [-2.011, 5.817, 7.784], [-8.022, 2.277, 7.788], [-10.007, 5.826, 7.818], [-6.044, 5.819, 7.834], [-2.018, 3.454, 8.456], [-10.024, 3.467, 8.524], [-6.05, 3.476, 8.618], [-12.039, 0.01, 8.66], [-4.017, 0.013, 8.682], [-8.024, 0.023, 8.824], [-2.003, 3.408, 10.844], [-10.071, 3.427, 10.944], [-5.998, 3.443, 11.098], [-0.042, 0.031, 11.132], [-3.95, 0.046, 11.166], [-8.03, 0.137, 11.427], [-0.054, 4.608, 11.684], [-3.926, 4.622, 11.744], [-8.105, 4.627, 11.921], [-1.977, 1.243, 12.096], [-10.206, 1.25, 12.196], [-5.836, 1.229, 12.292], [-0.362, 3.728, 13.918], [-3.434, 3.712, 13.95], [-6.426, 3.735, 14.046], [-9.254, 3.745, 14.061], [-1.893, 1.697, 14.561], [-10.783, 1.754, 14.61], [-5.001, 1.685, 14.664], [-7.894, 1.777, 14.866], [-0.349, 6.676, 15.103], [-3.381, 6.649, 15.122], [-6.402, 6.634, 15.222], [-9.372, 6.68, 15.218], [-10.862, 4.694, 15.816], [-1.862, 4.655, 15.837], [-4.878, 4.676, 15.908], [-7.881, 4.702, 15.999], [-0.364, 2.459, 16.552], [-3.372, 2.445, 16.574], [-6.358, 2.464, 16.702], [-9.401, 2.448, 16.717], [-7.873, 0.311, 17.436], [-4.855, 0.349, 17.366], [-1.86, 0.359, 17.298], [-10.914, 0.371, 17.31], [-9.409, 5.193, 17.979], [-6.347, 5.193, 18.012], [-3.353, 5.194, 17.933], [-0.362, 5.191, 17.897], [-7.874, 3.088, 18.7], [-4.847, 3.1, 18.664], [-1.863, 3.102, 18.61], [-10.92, 3.106, 18.644], [-9.403, 0.982, 19.343], [-6.356, 0.978, 19.36], [-3.349, 0.986, 19.315], [-0.371, 0.995, 19.304], [-7.872, 5.816, 20.041], [-4.852, 5.834, 20.027], [-1.867, 5.834, 19.966], [-10.911, 5.859, 19.94], [-9.396, 3.728, 20.663], [-6.35, 3.728, 20.689], [-3.359, 3.725, 20.668], [-0.373, 3.73, 20.648], [-7.877, 1.617, 21.361], [-4.856, 1.612, 21.377], [-1.866, 1.624, 21.33], [-10.9, 1.58, 21.368], [-9.376, 6.462, 22.011], [-6.361, 6.479, 22.076], [-3.371, 6.481, 22.062], [-0.37, 6.457, 21.989], [-7.869, 4.36, 22.654], [-4.856, 4.369, 22.681], [-1.874, 4.364, 22.63], [-10.896, 4.296, 22.613]]}, "structure_relaxed_in_r2scan": {"lattice_angstrom": [[0.0, 6.951, 0.0], [-12.04, 0.0, 0.0], [-0.816, 1.339, 39.874]], "species": ["Ga", "Ga", "Ga", "Ga", "Ir", "Ir", "Ir", "Ir", "Ga", "Ga", "Ga", "Ga", "Ir", "Ir", "Ir", "Ga", "Ga", "Ge", "Ga", "Ge", "Ge", "Ge", "Ge", "Ge", "Ge", "Ge", "Ge", "Ge", "Ge", "Ge", "Ge", "Ge", "Ge", "Ge", "Ge", "Ge", "Ge", "Ge", "Ge", "Ge", "Ge", "Ge", "Ge", "Ge", "Ge", "Ge", "Ge", "Ge", "Ge", "Ge", "Ge", "Ge", "Ge", "Ge", "Ge", "Ge", "Ge", "Ge", "Ge", "Ge", "Ge", "Ge", "Ge", "Ge", "Ge", "Ge", "Ge", "Ge", "Ge", "Ge", "Ge", "Ge", "Ge", "Ge", "Ge", "Ge", "Ge", "Ge", "Ge", "Ge", "Ge", "Ge", "Ge", "Ge", "Ge", "Ge", "Ge", "Ge", "Ge", "Ge", "Ge", "Ge", "Ge", "Ge", "Ge", "Ge", "Ge", "Ge", "Ge", "Ge", "Ge", "Ge", "Ge", "Ge", "Ge", "Ge", "Ge", "Ge", "Ge", "Ge", "Ge", "Ge", "Ge", "Ge", "Ge", "Ga", "Ga", "Ga", "Ge", "Ir", "Ir", "Ir", "Ir", "Ga", "Ga", "Ga", "Ga", "Ir", "Ir", "Ir", "Ir", "Ga", "Ga", "Ga", "Ga", "Ir", "Ir", "Ir", "Ir", "Ga", "Ga", "Ga", "Ga", "Ir", "Ir", "Ir", "Ir", "Ga", "Ga", "Ga", "Ga", "Ir", "Ir", "Ir", "Ir", "Ga", "Ga", "Ga", "Ga", "Ir", "Ir", "Ir", "Ir", "Ga", "Ga", "Ga", "Ga", "Ir", "Ir", "Ir", "Ir"], "cartesian_positions_angstrom": [[-8.679, 0.968, -16.514], [-5.564, 0.983, -16.5], [-11.488, 0.981, -16.539], [-2.514, 0.966, -16.477], [-1.038, 5.709, -15.884], [-10.063, 5.541, -15.928], [-7.033, 5.694, -15.792], [-4.061, 5.729, -15.743], [-8.557, 3.646, -15.178], [-11.574, 3.664, -15.191], [-5.571, 3.677, -15.036], [-2.522, 3.707, -15.034], [-0.857, 1.673, -14.621], [-7.232, 1.626, -14.603], [-4.055, 1.686, -14.525], [-11.437, 6.666, -14.088], [-8.738, 6.645, -14.06], [-5.6, 6.67, -13.917], [-2.449, 6.639, -13.894], [-0.151, 2.259, -12.236], [-7.901, 2.262, -12.23], [-4.002, 2.222, -12.064], [-10.023, 5.885, -11.907], [-2.065, 5.801, -11.679], [-5.941, 5.831, -11.653], [-10.044, 3.393, -11.434], [-5.98, 3.409, -11.17], [-2.042, 3.412, -11.14], [-0.041, 0.089, -10.992], [-7.987, 0.1, -10.975], [-3.988, 0.072, -10.807], [-10.034, 3.461, -8.821], [-6.018, 3.477, -8.672], [-2.004, 3.466, -8.656], [-12.023, 6.949, -8.549], [-8.028, 6.952, -8.536], [-4.01, 0.022, -8.422], [-8.048, 4.597, -7.834], [-12.016, 4.597, -7.832], [-10.03, 1.192, -7.794], [-4.011, 4.607, -7.786], [-6.033, 1.188, -7.754], [-1.98, 1.178, -7.752], [-6.02, 1.158, -5.325], [-8.027, 4.634, -5.325], [-2.007, 1.158, -5.325], [-4.013, 4.634, -5.325], [-10.033, 1.158, -5.325], [0.0, 4.634, -5.325], [-4.013, 2.317, -4.506], [-6.02, 5.793, -4.506], [0.0, 2.317, -4.506], [-2.007, 5.793, -4.506], [-8.027, 2.317, -4.506], [-10.033, 5.793, -4.506], [-4.013, 2.317, -2.048], [-6.02, 5.793, -2.048], [0.0, 2.317, -2.048], [-2.007, 5.793, -2.048], [-8.027, 2.317, -2.048], [-10.033, 5.793, -2.048], [-2.007, 3.476, -1.229], [-4.013, 6.951, -1.229], [-10.033, 3.476, -1.229], [0.0, 6.951, -1.229], [-6.02, 3.476, -1.229], [-8.027, 6.951, -1.229], [-2.007, 3.476, 1.229], [-4.013, 6.951, 1.229], [-10.033, 3.476, 1.229], [0.0, 6.951, 1.229], [-6.02, 3.476, 1.229], [-8.027, 6.951, 1.229], [0.0, 4.634, 2.048], [-2.007, 1.158, 2.048], [-8.027, 4.634, 2.048], [-10.033, 1.158, 2.048], [-4.013, 4.634, 2.048], [-6.02, 1.158, 2.048], [0.0, 4.634, 4.506], [-2.007, 1.158, 4.506], [-8.027, 4.634, 4.506], [-10.033, 1.158, 4.506], [-4.013, 4.634, 4.506], [-6.02, 1.158, 4.506], [-10.033, 5.793, 5.325], [0.0, 2.317, 5.325], [-6.02, 5.793, 5.325], [-8.027, 2.317, 5.325], [-2.007, 5.793, 5.325], [-4.013, 2.317, 5.325], [-12.051, 2.284, 7.741], [-4.06, 2.299, 7.78], [-2.019, 5.816, 7.791], [-8.03, 2.286, 7.793], [-10.018, 5.828, 7.822], [-6.046, 5.828, 7.844], [-2.025, 3.453, 8.444], [-10.052, 3.462, 8.484], [-6.058, 3.489, 8.62], [-12.048, -0.001, 8.655], [-4.022, 0.006, 8.687], [-8.031, 0.019, 8.807], [-2.014, 3.416, 10.836], [-10.12, 3.409, 10.89], [-6.017, 3.43, 11.124], [-0.058, 0.054, 11.137], [-3.96, 0.059, 11.188], [-8.057, 0.13, 11.408], [-0.066, 4.617, 11.694], [-3.931, 4.619, 11.762], [-8.19, 4.615, 11.87], [-1.989, 1.262, 12.091], [-10.193, 1.254, 12.155], [-5.893, 1.207, 12.281], [-0.344, 3.727, 13.918], [-3.419, 3.715, 13.956], [-6.396, 3.714, 14.057], [-9.213, 3.752, 14.024], [-1.878, 1.695, 14.57], [-10.745, 1.772, 14.594], [-4.984, 1.675, 14.68], [-7.868, 1.769, 14.88], [-0.336, 6.668, 15.074], [-3.356, 6.633, 15.099], [-6.399, 6.622, 15.21], [-9.348, 6.671, 15.192], [-10.832, 4.689, 15.828], [-1.846, 4.649, 15.832], [-4.876, 4.671, 15.938], [-7.864, 4.672, 16.021], [-0.351, 2.444, 16.513], [-3.364, 2.433, 16.548], [-6.344, 2.425, 16.711], [-9.386, 2.432, 16.699], [-7.864, 0.305, 17.456], [-4.851, 0.347, 17.388], [-1.854, 0.366, 17.301], [-10.896, 0.371, 17.297], [-9.397, 5.196, 17.964], [-6.342, 5.195, 18.007], [-3.336, 5.203, 17.91], [-0.351, 5.203, 17.863], [-7.871, 3.08, 18.693], [-4.844, 3.096, 18.662], [-1.856, 3.097, 18.576], [-10.911, 3.087, 18.609], [-9.386, 0.975, 19.331], [-6.353, 0.981, 19.37], [-3.346, 0.991, 19.313], [-0.362, 0.985, 19.277], [-7.859, 5.817, 20.038], [-4.848, 5.836, 20.013], [-1.861, 5.842, 19.939], [-10.9, 5.843, 19.904], [-9.379, 3.711, 20.627], [-6.35, 3.725, 20.674], [-3.35, 3.733, 20.64], [-0.373, 3.724, 20.596], [-7.865, 1.618, 21.371], [-4.852, 1.636, 21.368], [-1.86, 1.64, 21.3], [-10.89, 1.574, 21.295], [-9.369, 6.449, 21.982], [-6.35, 6.47, 22.064], [-3.371, 6.478, 22.037], [-0.361, 6.453, 21.953], [-7.862, 4.37, 22.616], [-4.852, 4.372, 22.642], [-1.862, 4.387, 22.572], [-10.887, 4.302, 22.513]]}}, {"contact_face": "(100)", "contact_strains_percent": [5.6, -3.8], "area_angstrom2": 111.6, "formula": "Ga58Ge130Ir48", "electron_barrier_eV": 0.74, "hole_barrier_eV": -0.09, "interface_energy_J_per_m2": 0.75, "k_mesh": [4, 2, 1], "largest_force_eV_per_angstrom": 0.064, "relaxation_settled": true, "thickest_mixed_layer_angstrom": 0.3, "contact_atoms": 106, "contact_atoms_over_3.6_angstrom_from_the_semiconductors": 74, "structure_from_the_learned_potential": {"lattice_angstrom": [[0.0, 6.951, 0.0], [-16.053, 0.0, 0.0], [-4.074, 0.604, 40.987]], "species": ["Ga", "Ga", "Ga", "Ga", "Ga", "Ga", "Ga", "Ga", "Ga", "Ga", "Ga", "Ga", "Ir", "Ir", "Ir", "Ir", "Ir", "Ir", "Ir", "Ir", "Ir", "Ir", "Ir", "Ga", "Ga", "Ga", "Ga", "Ga", "Ga", "Ir", "Ga", "Ga", "Ge", "Ga", "Ga", "Ga", "Ge", "Ge", "Ge", "Ge", "Ge", "Ge", "Ge", "Ge", "Ge", "Ge", "Ge", "Ge", "Ge", "Ge", "Ge", "Ge", "Ge", "Ge", "Ge", "Ge", "Ge", "Ge", "Ge", "Ge", "Ge", "Ge", "Ge", "Ge", "Ge", "Ge", "Ge", "Ge", "Ge", "Ge", "Ge", "Ge", "Ge", "Ge", "Ge", "Ge", "Ge", "Ge", "Ge", "Ge", "Ge", "Ge", "Ge", "Ge", "Ge", "Ge", "Ge", "Ge", "Ge", "Ge", "Ge", "Ge", "Ge", "Ge", "Ge", "Ge", "Ge", "Ge", "Ge", "Ge", "Ge", "Ge", "Ge", "Ge", "Ge", "Ge", "Ge", "Ge", "Ge", "Ge", "Ge", "Ge", "Ge", "Ge", "Ge", "Ge", "Ge", "Ge", "Ge", "Ge", "Ge", "Ge", "Ge", "Ge", "Ge", "Ge", "Ge", "Ge", "Ge", "Ge", "Ge", "Ge", "Ge", "Ge", "Ge", "Ge", "Ge", "Ge", "Ge", "Ge", "Ge", "Ge", "Ge", "Ge", "Ge", "Ge", "Ge", "Ge", "Ge", "Ge", "Ge", "Ge", "Ge", "Ge", "Ge", "Ge", "Ge", "Ge", "Ge", "Ge", "Ge", "Ge", "Ge", "Ge", "Ge", "Ga", "Ga", "Ir", "Ga", "Ga", "Ga", "Ga", "Ga", "Ga", "Ga", "Ga", "Ga", "Ir", "Ir", "Ir", "Ir", "Ir", "Ir", "Ir", "Ir", "Ir", "Ir", "Ir", "Ga", "Ga", "Ga", "Ga", "Ga", "Ga", "Ga", "Ga", "Ga", "Ga", "Ga", "Ga", "Ir", "Ir", "Ir", "Ir", "Ir", "Ir", "Ir", "Ir", "Ir", "Ir", "Ir", "Ir", "Ga", "Ga", "Ga", "Ga", "Ga", "Ga", "Ga", "Ga", "Ga", "Ga", "Ga", "Ga", "Ir", "Ir", "Ir", "Ir", "Ir", "Ir", "Ir", "Ir", "Ir", "Ir", "Ir", "Ir"], "cartesian_positions_angstrom": [[-8.748, 0.239, -17.647], [-4.721, 5.372, -17.535], [-10.089, 3.118, -17.551], [-6.077, 1.314, -17.519], [-11.457, 6.041, -17.505], [-12.771, 2.066, -17.456], [-14.11, 4.956, -17.403], [-3.409, 2.386, -17.406], [-0.68, 3.627, -17.394], [-2.05, 6.443, -17.392], [-15.463, 0.824, -17.378], [-7.448, 3.923, -17.239], [-9.4, 5.165, -16.232], [-6.798, 6.292, -16.078], [-10.816, 1.105, -16.034], [-5.31, 3.464, -16.01], [-2.571, 4.277, -15.902], [-14.695, 2.916, -15.89], [-13.488, 0.118, -15.868], [-1.424, 1.466, -15.83], [-12.12, 4.167, -15.809], [-16.065, 5.678, -15.771], [-3.988, 0.093, -15.711], [-8.564, 0.911, -15.069], [-5.927, 1.353, -14.741], [-10.048, 3.165, -14.747], [-11.148, 6.091, -14.446], [-3.434, 2.374, -14.386], [-15.445, 0.896, -14.398], [-7.63, 3.082, -14.382], [-0.617, 3.526, -14.378], [-12.639, 2.045, -14.365], [-5.18, 5.297, -14.372], [-14.01, 5.063, -14.321], [-2.059, 6.271, -14.296], [-8.16, 5.453, -13.984], [-7.986, 2.443, -12.086], [-10.115, 5.789, -12.071], [-16.017, 2.359, -12.054], [-5.882, 5.73, -11.96], [-3.936, 2.33, -11.942], [-12.133, 2.26, -11.942], [-14.039, 5.682, -11.913], [-2.004, 5.83, -11.885], [-8.014, 0.044, -11.294], [-10.079, 3.46, -11.162], [-16.029, 6.955, -11.131], [-1.971, 3.488, -11.063], [-5.964, 3.449, -11.056], [-12.077, 6.926, -11.058], [-3.967, 0.048, -11.03], [-14.064, 3.427, -10.996], [-8.017, 6.953, -8.74], [-10.043, 3.476, -8.672], [-16.039, 0.014, -8.64], [-6.009, 3.479, -8.602], [-1.991, 3.488, -8.599], [-4.015, 0.019, -8.583], [-12.032, 6.937, -8.598], [-14.058, 3.452, -8.556], [-8.034, 4.649, -7.819], [-10.011, 1.156, -7.814], [-6.04, 1.158, -7.79], [-12.036, 4.619, -7.783], [-1.992, 1.167, -7.783], [-4.006, 4.642, -7.779], [-16.051, 4.653, -7.777], [-14.039, 1.138, -7.767], [-6.02, 1.158, -5.325], [-8.027, 4.634, -5.325], [-2.007, 1.158, -5.325], [-4.013, 4.634, -5.325], [-14.047, 1.158, -5.325], [0.0, 4.634, -5.325], [-10.033, 1.158, -5.325], [-12.04, 4.634, -5.325], [-4.013, 2.317, -4.506], [-6.02, 5.793, -4.506], [0.0, 2.317, -4.506], [-2.007, 5.793, -4.506], [-12.04, 2.317, -4.506], [-14.047, 5.793, -4.506], [-8.027, 2.317, -4.506], [-10.033, 5.793, -4.506], [-4.013, 2.317, -2.048], [-6.02, 5.793, -2.048], [0.0, 2.317, -2.048], [-2.007, 5.793, -2.048], [-12.04, 2.317, -2.048], [-14.047, 5.793, -2.048], [-8.027, 2.317, -2.048], [-10.033, 5.793, -2.048], [-2.007, 3.476, -1.229], [-4.013, 6.951, -1.229], [-14.047, 3.476, -1.229], [0.0, 6.951, -1.229], [-10.033, 3.476, -1.229], [-12.04, 6.951, -1.229], [-6.02, 3.476, -1.229], [-8.027, 6.951, -1.229], [-2.007, 3.476, 1.229], [-4.013, 6.951, 1.229], [-14.047, 3.476, 1.229], [0.0, 6.951, 1.229], [-10.033, 3.476, 1.229], [-12.04, 6.951, 1.229], [-6.02, 3.476, 1.229], [-8.027, 6.951, 1.229], [0.0, 4.634, 2.048], [-2.007, 1.158, 2.048], [-12.04, 4.634, 2.048], [-14.047, 1.158, 2.048], [-8.027, 4.634, 2.048], [-10.033, 1.158, 2.048], [-4.013, 4.634, 2.048], [-6.02, 1.158, 2.048], [0.0, 4.634, 4.506], [-2.007, 1.158, 4.506], [-12.04, 4.634, 4.506], [-14.047, 1.158, 4.506], [-8.027, 4.634, 4.506], [-10.033, 1.158, 4.506], [-4.013, 4.634, 4.506], [-6.02, 1.158, 4.506], [-14.047, 5.793, 5.325], [0.0, 2.317, 5.325], [-10.033, 5.793, 5.325], [-12.04, 2.317, 5.325], [-6.02, 5.793, 5.325], [-8.027, 2.317, 5.325], [-2.007, 5.793, 5.325], [-4.013, 2.317, 5.325], [-10.036, 5.798, 7.764], [-8.024, 2.287, 7.778], [-12.053, 2.332, 7.783], [-2.002, 5.789, 7.79], [-6.032, 5.766, 7.793], [-14.064, 5.799, 7.798], [-16.053, 2.347, 7.798], [-4.011, 2.312, 7.805], [-10.021, 3.481, 8.555], [-12.042, 0.007, 8.581], [-4.017, 6.928, 8.604], [-0.016, 0.036, 8.618], [-8.039, 6.922, 8.637], [-6.039, 3.446, 8.64], [-2.011, 3.485, 8.679], [-14.044, 3.488, 8.682], [-10.03, 3.486, 10.994], [-12.018, 0.022, 11.03], [-4.045, 6.899, 11.061], [-0.03, 0.079, 11.097], [-6.072, 3.411, 11.125], [-8.064, 6.901, 11.121], [-2.034, 3.515, 11.174], [-14.018, 3.522, 11.182], [-10.054, 1.222, 11.894], [-11.947, 4.68, 11.915], [-6.042, 1.04, 11.946], [-4.105, 4.602, 11.981], [-13.987, 1.159, 12.004], [-2.138, 1.217, 12.058], [-16.047, 4.738, 12.02], [-8.107, 4.556, 12.081], [-0.073, 0.819, 14.112], [-10.174, 1.707, 14.323], [-6.023, 0.44, 14.358], [-15.731, 5.357, 14.329], [-11.502, 4.753, 14.355], [-7.502, 3.235, 14.408], [-4.646, 4.395, 14.408], [-13.182, 0.696, 14.398], [-8.728, 5.858, 14.41], [-3.141, 1.473, 14.464], [-14.058, 3.595, 14.7], [-2.071, 5.506, 14.781], [-0.636, 3.171, 14.979], [-8.099, 1.074, 15.783], [-12.073, 2.583, 15.798], [-4.125, 6.52, 15.88], [-6.715, 5.257, 15.883], [-5.519, 2.455, 15.907], [-9.496, 3.847, 15.911], [-10.679, 6.673, 15.909], [-13.358, 5.685, 15.974], [-2.839, 3.437, 16.092], [-14.857, 1.644, 16.203], [-1.421, 0.569, 16.282], [-15.519, 6.166, 17.106], [-8.753, 5.942, 17.412], [-7.476, 3.125, 17.42], [-6.142, 0.32, 17.439], [-10.087, 1.812, 17.418], [-11.466, 4.731, 17.448], [-4.814, 4.385, 17.5], [-12.786, 0.714, 17.465], [-14.102, 3.66, 17.524], [-3.5, 1.444, 17.56], [-2.146, 5.495, 17.583], [-0.77, 2.667, 17.626], [-12.056, 2.695, 18.904], [-10.764, 6.767, 18.975], [-9.449, 3.907, 18.991], [-14.837, 1.707, 19.065], [-13.511, 5.694, 18.939], [-2.822, 3.492, 19.059], [-1.505, 0.621, 19.149], [-0.168, 4.706, 19.049], [-5.499, 2.302, 19.032], [-4.187, 6.372, 19.023], [-8.124, 1.046, 18.985], [-6.813, 5.152, 18.989], [-11.495, 4.806, 20.442], [-10.132, 1.866, 20.499], [-8.797, 5.957, 20.497], [-14.174, 3.693, 20.447], [-12.812, 0.773, 20.435], [-2.15, 5.529, 20.561], [-0.775, 2.628, 20.541], [-15.49, 6.658, 20.494], [-4.809, 4.304, 20.536], [-3.482, 1.439, 20.553], [-7.493, 3.089, 20.511], [-6.151, 0.215, 20.528], [-12.157, 2.848, 21.92], [-10.801, 6.798, 21.961], [-9.487, 3.927, 21.996], [-14.839, 1.714, 22.009], [-13.492, 5.713, 21.857], [-2.831, 3.492, 22.03], [-1.497, 0.629, 22.08], [-0.171, 4.655, 22.046], [-5.477, 2.227, 22.049], [-4.153, 6.349, 22.054], [-8.109, 1.049, 22.049], [-6.784, 5.08, 21.997]]}, "structure_relaxed_in_r2scan": {"lattice_angstrom": [[0.0, 6.951, 0.0], [-16.053, 0.0, 0.0], [-4.096, 0.645, 40.938]], "species": ["Ga", "Ga", "Ga", "Ga", "Ga", "Ga", "Ga", "Ga", "Ga", "Ga", "Ga", "Ga", "Ir", "Ir", "Ir", "Ir", "Ir", "Ir", "Ir", "Ir", "Ir", "Ir", "Ir", "Ga", "Ga", "Ga", "Ga", "Ga", "Ga", "Ir", "Ga", "Ga", "Ge", "Ga", "Ga", "Ga", "Ge", "Ge", "Ge", "Ge", "Ge", "Ge", "Ge", "Ge", "Ge", "Ge", "Ge", "Ge", "Ge", "Ge", "Ge", "Ge", "Ge", "Ge", "Ge", "Ge", "Ge", "Ge", "Ge", "Ge", "Ge", "Ge", "Ge", "Ge", "Ge", "Ge", "Ge", "Ge", "Ge", "Ge", "Ge", "Ge", "Ge", "Ge", "Ge", "Ge", "Ge", "Ge", "Ge", "Ge", "Ge", "Ge", "Ge", "Ge", "Ge", "Ge", "Ge", "Ge", "Ge", "Ge", "Ge", "Ge", "Ge", "Ge", "Ge", "Ge", "Ge", "Ge", "Ge", "Ge", "Ge", "Ge", "Ge", "Ge", "Ge", "Ge", "Ge", "Ge", "Ge", "Ge", "Ge", "Ge", "Ge", "Ge", "Ge", "Ge", "Ge", "Ge", "Ge", "Ge", "Ge", "Ge", "Ge", "Ge", "Ge", "Ge", "Ge", "Ge", "Ge", "Ge", "Ge", "Ge", "Ge", "Ge", "Ge", "Ge", "Ge", "Ge", "Ge", "Ge", "Ge", "Ge", "Ge", "Ge", "Ge", "Ge", "Ge", "Ge", "Ge", "Ge", "Ge", "Ge", "Ge", "Ge", "Ge", "Ge", "Ge", "Ge", "Ge", "Ge", "Ge", "Ge", "Ge", "Ge", "Ge", "Ga", "Ga", "Ir", "Ga", "Ga", "Ga", "Ga", "Ga", "Ga", "Ga", "Ga", "Ga", "Ir", "Ir", "Ir", "Ir", "Ir", "Ir", "Ir", "Ir", "Ir", "Ir", "Ir", "Ga", "Ga", "Ga", "Ga", "Ga", "Ga", "Ga", "Ga", "Ga", "Ga", "Ga", "Ga", "Ir", "Ir", "Ir", "Ir", "Ir", "Ir", "Ir", "Ir", "Ir", "Ir", "Ir", "Ir", "Ga", "Ga", "Ga", "Ga", "Ga", "Ga", "Ga", "Ga", "Ga", "Ga", "Ga", "Ga", "Ir", "Ir", "Ir", "Ir", "Ir", "Ir", "Ir", "Ir", "Ir", "Ir", "Ir", "Ir"], "cartesian_positions_angstrom": [[-8.806, 0.199, -17.663], [-4.708, 5.354, -17.51], [-10.049, 3.096, -17.548], [-6.123, 1.303, -17.513], [-11.466, 6.114, -17.456], [-12.761, 2.137, -17.392], [-14.102, 4.987, -17.321], [-3.485, 2.334, -17.288], [-0.686, 3.58, -17.351], [-2.056, 6.375, -17.329], [-15.455, 0.811, -17.33], [-7.461, 3.995, -17.374], [-9.445, 5.143, -16.278], [-6.854, 6.309, -16.064], [-10.835, 1.158, -16.003], [-5.42, 3.552, -15.976], [-2.548, 4.212, -15.847], [-14.705, 2.917, -15.88], [-13.504, 0.156, -15.788], [-1.418, 1.409, -15.849], [-12.126, 4.228, -15.756], [-16.066, 5.636, -15.755], [-3.986, -0.005, -15.686], [-8.563, 0.96, -15.086], [-5.892, 1.368, -14.804], [-10.017, 3.177, -14.723], [-11.106, 6.143, -14.422], [-3.464, 2.331, -14.389], [-15.486, 0.865, -14.388], [-7.599, 3.072, -14.313], [-0.607, 3.48, -14.321], [-12.635, 2.104, -14.316], [-5.269, 5.331, -14.286], [-14.01, 5.065, -14.265], [-2.072, 6.215, -14.249], [-8.292, 5.412, -14.028], [-7.994, 2.436, -12.024], [-10.082, 5.809, -12.032], [-16.067, 2.413, -12.006], [-5.876, 5.748, -11.874], [-3.949, 2.337, -11.942], [-12.142, 2.289, -11.915], [-14.034, 5.681, -11.884], [-2.0, 5.848, -11.846], [-7.994, 0.051, -11.231], [-10.074, 3.466, -11.135], [-16.02, 6.97, -11.122], [-2.011, 3.506, -11.022], [-5.967, 3.438, -11.037], [-12.079, 6.942, -11.053], [-3.961, 0.063, -10.997], [-14.083, 3.43, -10.96], [-8.004, 6.954, -8.695], [-10.051, 3.484, -8.652], [-16.021, 0.03, -8.628], [-6.004, 3.476, -8.585], [-1.998, 3.502, -8.575], [-4.005, 0.028, -8.561], [-12.024, 6.94, -8.593], [-14.056, 3.462, -8.536], [-8.033, 4.637, -7.818], [-10.009, 1.158, -7.815], [-6.026, 1.157, -7.783], [-12.037, 4.624, -7.777], [-1.982, 1.17, -7.783], [-4.01, 4.647, -7.774], [-16.05, 4.655, -7.78], [-14.027, 1.145, -7.766], [-6.02, 1.158, -5.325], [-8.027, 4.634, -5.325], [-2.007, 1.158, -5.325], [-4.013, 4.634, -5.325], [-14.047, 1.158, -5.325], [0.0, 4.634, -5.325], [-10.033, 1.158, -5.325], [-12.04, 4.634, -5.325], [-4.013, 2.317, -4.506], [-6.02, 5.793, -4.506], [0.0, 2.317, -4.506], [-2.007, 5.793, -4.506], [-12.04, 2.317, -4.506], [-14.047, 5.793, -4.506], [-8.027, 2.317, -4.506], [-10.033, 5.793, -4.506], [-4.013, 2.317, -2.048], [-6.02, 5.793, -2.048], [0.0, 2.317, -2.048], [-2.007, 5.793, -2.048], [-12.04, 2.317, -2.048], [-14.047, 5.793, -2.048], [-8.027, 2.317, -2.048], [-10.033, 5.793, -2.048], [-2.007, 3.476, -1.229], [-4.013, 6.951, -1.229], [-14.047, 3.476, -1.229], [0.0, 6.951, -1.229], [-10.033, 3.476, -1.229], [-12.04, 6.951, -1.229], [-6.02, 3.476, -1.229], [-8.027, 6.951, -1.229], [-2.007, 3.476, 1.229], [-4.013, 6.951, 1.229], [-14.047, 3.476, 1.229], [0.0, 6.951, 1.229], [-10.033, 3.476, 1.229], [-12.04, 6.951, 1.229], [-6.02, 3.476, 1.229], [-8.027, 6.951, 1.229], [0.0, 4.634, 2.048], [-2.007, 1.158, 2.048], [-12.04, 4.634, 2.048], [-14.047, 1.158, 2.048], [-8.027, 4.634, 2.048], [-10.033, 1.158, 2.048], [-4.013, 4.634, 2.048], [-6.02, 1.158, 2.048], [0.0, 4.634, 4.506], [-2.007, 1.158, 4.506], [-12.04, 4.634, 4.506], [-14.047, 1.158, 4.506], [-8.027, 4.634, 4.506], [-10.033, 1.158, 4.506], [-4.013, 4.634, 4.506], [-6.02, 1.158, 4.506], [-14.047, 5.793, 5.325], [0.0, 2.317, 5.325], [-10.033, 5.793, 5.325], [-12.04, 2.317, 5.325], [-6.02, 5.793, 5.325], [-8.027, 2.317, 5.325], [-2.007, 5.793, 5.325], [-4.013, 2.317, 5.325], [-10.035, 5.785, 7.758], [-8.028, 2.29, 7.779], [-12.048, 2.322, 7.785], [-2.0, 5.785, 7.786], [-6.028, 5.763, 7.8], [-14.056, 5.797, 7.796], [-16.055, 2.348, 7.793], [-4.012, 2.308, 7.809], [-10.022, 3.47, 8.551], [-12.03, -0.009, 8.566], [-4.01, 6.92, 8.596], [-0.012, 0.032, 8.59], [-8.043, 6.915, 8.607], [-6.043, 3.432, 8.635], [-2.013, 3.475, 8.661], [-14.042, 3.48, 8.652], [-10.022, 3.484, 10.982], [-12.0, -0.012, 11.006], [-4.022, 6.881, 11.048], [-0.023, 0.054, 11.053], [-6.053, 3.398, 11.122], [-8.054, 6.908, 11.08], [-2.024, 3.497, 11.146], [-14.029, 3.498, 11.154], [-10.044, 1.208, 11.864], [-11.959, 4.641, 11.904], [-6.026, 1.015, 11.923], [-4.089, 4.588, 11.971], [-13.98, 1.122, 11.927], [-2.109, 1.195, 12.039], [-16.059, 4.71, 11.962], [-8.093, 4.561, 12.057], [-0.144, 0.774, 14.159], [-10.164, 1.652, 14.278], [-6.015, 0.436, 14.329], [-15.662, 5.314, 14.271], [-11.514, 4.694, 14.336], [-7.516, 3.225, 14.393], [-4.6, 4.43, 14.393], [-13.279, 0.68, 14.305], [-8.698, 5.824, 14.376], [-3.116, 1.516, 14.435], [-14.028, 3.556, 14.71], [-1.995, 5.546, 14.811], [-0.65, 3.175, 14.857], [-8.086, 1.058, 15.81], [-12.054, 2.459, 15.752], [-4.127, 6.576, 15.855], [-6.728, 5.255, 15.912], [-5.531, 2.496, 15.871], [-9.484, 3.793, 15.937], [-10.632, 6.583, 15.845], [-13.39, 5.711, 15.914], [-2.813, 3.476, 16.079], [-14.868, 1.633, 16.208], [-1.478, 0.616, 16.336], [-15.534, 6.19, 17.099], [-8.756, 5.916, 17.398], [-7.471, 3.113, 17.408], [-6.127, 0.323, 17.395], [-10.093, 1.753, 17.363], [-11.489, 4.682, 17.363], [-4.801, 4.422, 17.452], [-12.811, 0.679, 17.428], [-14.104, 3.654, 17.481], [-3.52, 1.508, 17.546], [-2.129, 5.532, 17.58], [-0.759, 2.756, 17.587], [-12.037, 2.628, 18.842], [-10.744, 6.722, 18.919], [-9.448, 3.88, 18.981], [-14.874, 1.761, 19.073], [-13.438, 5.628, 18.882], [-2.868, 3.58, 19.049], [-1.54, 0.746, 19.179], [-0.2, 4.801, 19.077], [-5.502, 2.29, 19.003], [-4.186, 6.41, 19.017], [-8.112, 1.023, 18.963], [-6.801, 5.141, 18.984], [-11.484, 4.748, 20.404], [-10.117, 1.832, 20.447], [-8.79, 5.944, 20.47], [-14.176, 3.713, 20.421], [-12.859, 0.738, 20.372], [-2.155, 5.624, 20.557], [-0.802, 2.742, 20.542], [-15.448, 6.717, 20.485], [-4.824, 4.316, 20.53], [-3.508, 1.497, 20.565], [-7.495, 3.08, 20.5], [-6.16, 0.204, 20.533], [-12.108, 2.707, 21.819], [-10.783, 6.763, 21.917], [-9.486, 3.948, 21.978], [-14.93, 1.836, 21.99], [-13.43, 5.666, 21.786], [-2.846, 3.566, 22.023], [-1.542, 0.729, 22.113], [-0.215, 4.819, 22.059], [-5.482, 2.204, 22.039], [-4.16, 6.358, 22.058], [-8.125, 1.066, 22.032], [-6.769, 5.04, 22.005]]}}], "notes_on_the_results": {"notes": ["at hole barriers under 0.02 eV the Fermi level is inside r²SCAN's own valence band, whose holes may hold the barrier up", "the search could add or remove atoms at the chemical potentials given, as if from a reservoir, and the interface energy includes what that gained; had the two crystals been their only source, with pure elements left over, the same cells would give 0.77 J/m², or less if those elements reacted in turn"]}, "run_times": ["structure search with the learned potential PET-MAD, 8 runs (79 to 236 atoms): 520 to 1,137 s each on 16 vCPUs (AMD EPYC, Intel Xeon).", "r²SCAN relaxation in our DFT code, 2 runs (186 to 236 atoms): 490 to 724 s each on 60 vCPUs (AMD EPYC).", "r²SCAN single point in our DFT code (186 atoms): 1,255 s on 60 vCPUs (Intel Xeon).", "r²SCAN relaxation in our DFT code, 2 runs (170 to 171 atoms): 225 to 351 s each on 16 vCPUs (AMD EPYC).", "r²SCAN single point in our DFT code, 3 runs (170 to 236 atoms): 112 to 356 s each on 60 vCPUs (Intel Xeon)."]}